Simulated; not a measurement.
{"fragment": "C2H5", "formula": "C2H5", "covered_by": "(Cp)*, 3 in the cell, or 1.9 a nm²", "abbreviations": {"Cp": "cyclopentadienyl, C5H5"}, "face": "Ir(111)", "about": "Part of a network of reactions for the thermal atomic layer deposition of Ir on itself. The slab was cut from the crystal at rev-vdW-DF2's lattice (a = 3.859 Å), and is 11.1 Å thick, with its lowest 67% of atoms held. In rev-vdW-DF2's tests of this slab with Cl, CO and an adatom, a finer k-mesh than the energies' moved an energy of adsorption by up to 0.02 eV (1.0%), a wider cell (where the site was the same) by 0.05 eV (2.3%), and more held layers by 0.06 eV (2.9%), where the percentages are of those energies' mean size.", "method": "Plane-wave PAW DFT in our DFT code. rev-vdW-DF2 made the structures and vibrations, from starts that learned potentials proposed, and r²SCAN+rVV10, optB88-vdW and RPBE are single points on those structures. optB88-vdW is close kin to rev-vdW-DF2, so their agreement shows little. RPBE has no dispersion, so it binds large fragments too weakly, to the slab and to each other. A star marks what is adsorbed. Energies are electronic, with no zero-point energy unless they say so. PET-MAD ran with D3 dispersion. The slab is Ir150, with its lowest 100 atoms held, in a cell of 1.61 nm² by 27.5 Å, with a dipole correction. Its k-mesh is 2×2 shifted for structures and 3×3 shifted for energies, which are extrapolated from a Gaussian smearing of 0.2 eV. Each energy had a search for lower electronic states. rev-vdW-DF2's also tested for a magnet, and the other methods have spin only where it found one. In a bond or a structure the slab's atoms are marked (s) and the layer's (l), and z is from the slab's highest atom under the layer alone. Atoms count as bonded within 1.22 times the sum of their covalent radii plus 0.1 Å, and hollows of different stacking aren't told apart. Wavenumbers are with the slab held still, so by the reduced mass the stretch of a bond to one of its atoms is too low, by up to about half where that atom is much the lighter. The layer is held still too, so the stretch of a heavy atom's bond to one of its light atoms can be several times too low. The layer's copies are spectators, and whatever the equation names is added to them. Every structure has that same count, which stay whole on the slab but are arranged anew, and its energy is taken against the layer alone, as its own search arranged it, which needn't be the lowest way. What is added can squeeze the spectators into the rest of a small cell, which can cost more than on a wide face at this coverage. Only a metal atom that is added, bare or in a complex, may bond to spectators, and not if one of its ligands is their like. Any other bond to one counts as another species, and so as another step. Whether such a layer would form, or last at a process's temperature, isn't tested here.", "the_layer_alone_in_rev-vdW-DF2": {"copies_by_their_bonds": {"C to 1 Ir (×5)": 3}}, "known_errors": ["Against 9 binding energies of H, O and small molecules on Ru, Rh and Ir, derived from measurements, the mean absolute error was 0.33 eV (29% of the mean size) in rev-vdW-DF2, 0.49 (43%) in r²SCAN+rVV10, 0.33 (29%) in optB88-vdW and 0.29 (25%) in RPBE. In rev-vdW-DF2, all of them were too strong. RPBE's error is mostly that of NH₃ and two alkanes, which it binds too weakly or not at all. In rev-vdW-DF2, 7 differences between them of over 0.2 eV (0.61 on average) were 25% off, and 100% had the right sign. So rev-vdW-DF2 missed our pass mark (0.2 eV and 25%, with differences under 50% off and 85% right in sign). Trends between faces are barely tested. No measured case had a halogen, a precursor or a large ligand, or was on Mo or a compound.", "That check is of clean faces. Among spectators only two values were checked, water's binding among O on Ru and CO's barrier to burning among O on Rh (with 0.44 of a layer, against the measured 0.5), and the mean absolute error was 0.18 eV (20% of the mean size) in rev-vdW-DF2, 0.33 (37%) in r²SCAN+rVV10, 0.18 (21%) in optB88-vdW and 0.27 (30%) in RPBE. These are too few for a pass.", "A lower arrangement may exist. A fragment that is no step's reactant has seldom had such a start.", "Of 161 random states and tops on covered faces, a search twice as long from another seed found one lower by over 0.1 eV for 29 (18%), by 1.12 eV at most, and only a higher one for 25. It found one for 1 of the 2 that had none.", "In 14 random cases with no spin in the narrower cells, VASP's r²SCAN+rVV10 gave the saddles' heights over their two ends within 0.008 eV of this program's on average (1.0% of their mean size), and 0.04 eV at worst."], "search": "The learned potential PET-MAD relaxed 73 starts, and then 32 changes to the lowest. Some were set aside, as it bonded to a spectator (6 starts); it broke up (2 starts); a spectator broke up (1 start). Another learned potential relaxed the lowest again. DFT relaxed 4 of the proposed structures.", "reaction": "2 CH4(g) → C2H5* + 1.5 H2(g)", "its_energy_eV": {"covered": {"rev-vdW-DF2": 0.77, "r²SCAN+rVV10": 0.78, "optB88-vdW": 0.7, "RPBE": 1.68, "range": "0.98 eV, 100% of their mean size (0.08 eV without RPBE)", "signs": "agree"}, "clean": {"rev-vdW-DF2": 0.78, "r²SCAN+rVV10": 0.78, "optB88-vdW": 0.75, "RPBE": 1.58}}, "rise_from_the_clean_face_eV": {"rev-vdW-DF2": -0.01, "r²SCAN+rVV10": 0.0, "optB88-vdW": -0.05, "RPBE": 0.1, "range": "0.15 eV, of values near zero (0.05 eV without RPBE)", "signs": "differ, but only by RPBE's"}, "in_rev-vdW-DF2": {"bonded": "C to 1 Ir", "bonded_on_the_clean_face": "C to 1 Ir", "bonds_to_the_slab_Å": {"C1–Ir(s)": [2.13]}, "own_bonds_Å": {"C1–H2": 1.1, "C1–H3": 1.1, "C1–C4": 1.52, "C4–H5": 1.1, "C4–H6": 1.11, "C4–H7": 1.1}, "bader_charge_e": -0.14, "bader_charges_e": {"C1": -0.1, "H2": -0.01, "H3": -0.01, "C4": 0.02, "H5": -0.01, "H6": -0.02, "H7": -0.01}, "work_function_eV": {"the_layer_alone": 4.04, "with_it": 4.03}, "wavenumbers_cm-1": "62 92 114 244 280 461 652 897 929 997 1135 1199 1333 1390 1411 1412 2871 2915 2928 2932 2967", "to_the_nearest_spectators_Å": ["H7–H(l) 2.79", "H5–H(l) 2.80", "H2–H(l) 3.83"], "structure_Å": "C1 0.00 0.00 2.11; H2 -0.05 -1.06 2.39; H3 -0.96 0.47 2.40; C4 1.16 0.68 2.82; H5 1.23 1.75 2.55; H6 1.04 0.61 3.91; H7 2.13 0.22 2.55; Ir(s) 0.05 0.03 -0.02; H(l) 4.72 1.24 2.41; H(l) 3.43 3.47 2.41; H(l) 1.33 -4.63 2.41"}, "notes": ["Some of the clean face's values are from a cell of another width."], "run_times": ["a search for a fragment's layers with the learned potential PET-MAD (230 atoms): 4,885 s on 16 vCPUs (AMD EPYC).", "anneals by molecular dynamics, and relaxations with a learned potential, and not DFT (180 atoms): 146 s on one shared H100.", "relaxations with a learned potential, and not DFT, 2 runs (180 to 187 atoms): 1 to 2 s each on one shared H100.", "rev-vdW-DF2 relaxation of a slab in our DFT code, 8 runs (180 to 187 atoms): 235 to 452 s each on 16 vCPUs (AMD EPYC, Intel Xeon).", "a run of our DFT code that needed more memory, 3 runs (180 to 187 atoms): 292 to 474 s each on 16 vCPUs (AMD EPYC, Intel Xeon).", "rev-vdW-DF2 single point on a slab in our DFT code, with a search for lower electronic states, 3 runs (180 to 187 atoms): 698 to 957 s each on 32 vCPUs (AMD EPYC, Intel Xeon).", "a search for a fragment's poses with the learned potential PET-MAD (157 atoms): 378 s on 16 vCPUs (AMD EPYC).", "a search for a fragment's poses among spectators with the learned potential PET-MAD (187 atoms): 533 s on 16 vCPUs (AMD EPYC).", "r²SCAN+rVV10 single point on a slab in our DFT code, with a search for lower electronic states, 2 runs (180 to 187 atoms): 628 to 1,218 s each on 16 vCPUs (AMD EPYC, Intel Xeon).", "optB88-vdW single point on a slab in our DFT code, with a search for lower electronic states, 2 runs (180 to 187 atoms): 444 to 686 s each on 16 vCPUs (Intel Xeon).", "RPBE single point on a slab in our DFT code, with a search for lower electronic states, 2 runs (180 to 187 atoms): 214 to 559 s each on 16 vCPUs (AMD EPYC, Intel Xeon).", "rev-vdW-DF2 single point on a slab in our DFT code, with a search for lower electronic states (180 atoms): 213 s on 16 vCPUs (Intel Xeon).", "rev-vdW-DF2 force constants of an adsorbate by finite differences in our DFT code, 2 runs (187 atoms): 1,756 to 2,868 s each on 16 vCPUs (Intel Xeon)."]}